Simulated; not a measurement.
{"material": "amorphous Sn₆₃Hf₁₉Al₁₀In₈ oxide", "family": "amorphous oxide semiconductors", "design": {"base": "Sn", "second": "Al", "second_percent": 10, "third": "In", "third_percent": 8, "fourth": "Hf", "fourth_percent": 19}, "nominal_atomic_percent": {"Al": 3.44, "Hf": 6.53, "In": 2.75, "O": 65.64, "Sn": 21.65}, "method": "One cell of this glass, which learned potentials quenched from the melt and DFT then relaxed. One cell's values scatter about the glass's. Springs kept the hot anions from pairing. So fast a quench leaves more disorder than a real glass has, and the composition may really crystallise or unmix. VASP then calculated the cells in r²SCAN+rVV10 at one k-point, without spin. A cell counts as relaxed if no force is over 0.15 eV/Å. A learned potential proposes how the ions follow a strain or a field, and directions in which it slides are pinned. That can leave one cell's modulus a fifth too high. The moduli are Voigt's averages, an upper bound. Neighbours are counted within 1.32 times the cation's usual distance to its three nearest anions, and their means are over the cations. The mean bond length averages each kind of bond's median. The formation energy is from the elements' crystals and molecules, whose runs had their own cutoff and k-meshes, with no correction. The electrons' responses are plain r²SCAN's. The spectrum is of independent electrons on a finer mesh, with the empty bands raised by HSE06's shift. Tauc's line is fitted where α is 30,000 to 200,000 per cm, and no gap is given where it ends well below the cells' lowest transitions. The index is at 633 nm, from ε∞ in a finite field, with that spectrum's dispersion.", "check_against_measurements": {"summary": "Against measurements on dense films and bulk glasses of oxides and oxynitrides, this method's mean error, and its root-mean-square error in a change, were: density 1% low and 5% (45 cases); Young's modulus 18% low and 21% (29 cases); index 1% high and 3% (34 cases); dielectric constant κ 3% low and 37% (76 cases); Tauc gap 13% low and 23% (31 cases, and 1 with no value). Over amorphous materials of all sorts, they were 1% high and 2% for 50 bond lengths, and 1% high and 13% for 53 coordination numbers. No formation energy or thermal conductivity was compared.", "properties": {"density": {"bar": "met", "least_change_taken_as_resolved": "12%"}, "Young's modulus": {"bar": "missed, with an error in a change of 21% (23% among films), against a bar of 11% and 64% for predicting no change", "least_change_taken_as_resolved": "26%"}, "refractive index": {"bar": "missed, with an error in a change of 4.1% among films, against a bar of 3.5% and 19% for predicting no change", "least_change_taken_as_resolved": "7%"}, "dielectric constant κ": {"bar": "missed, with an error in a change of 37% (45% among films), against a bar of 15% and 90% for predicting no change", "least_change_taken_as_resolved": "57%"}, "mean bond length": {"bar": "missed, with an error in a change of 2.7% among films, against a bar of 2% and 22% for predicting no change", "least_change_taken_as_resolved": "4%"}, "mean coordination number": {"bar": "missed, with an error in a change of 13% (15% among films), against a bar of 10% and 69% for predicting no change", "least_change_taken_as_resolved": "17%"}}}, "atoms_in_the_cell": {"Al": 3, "Hf": 6, "In": 3, "O": 63, "Sn": 21}, "density_g_per_cm3": 6.94, "youngs_modulus_gpa": 126.579, "mean_coordination": 5.939, "mean_bond_length_angstrom": 2.062, "formation_energy_ev_per_atom": -2.242, "bulk_modulus_gpa": 138.655, "shear_modulus_gpa": 46.956, "failures": [], "structure_from_the_learned_potential": {"cubic_cell_side_angstrom": 10.643, "positions_angstrom": {"Al": [[4.503, 4.493, 2.65], [6.147, 5.168, 6.621], [0.264, 9.174, 10.266]], "Hf": [[0.387, 4.471, 6.183], [2.283, 6.568, 0.924], [8.509, 3.504, 4.612], [4.348, 8.388, 2.753], [0.336, 1.314, 4.76], [1.264, 4.18, 3.0]], "In": [[3.314, 9.775, 6.409], [7.036, 5.95, 3.141], [7.642, 0.152, 3.497]], "O": [[1.957, 5.102, 4.773], [9.131, 8.683, 10.254], [6.797, 4.647, 5.031], [1.262, 2.507, 6.494], [2.427, 7.703, 6.518], [6.696, 1.665, 2.269], [8.021, 1.956, 8.431], [2.262, 0.029, 8.092], [8.684, 4.011, 10.564], [6.723, 4.425, 8.246], [8.965, 1.434, 0.67], [4.93, 6.389, 6.258], [8.327, 4.176, 2.734], [6.201, 2.279, 10.391], [1.311, 10.454, 0.451], [0.802, 8.12, 1.013], [5.677, 1.241, 7.252], [2.462, 7.38, 3.046], [4.399, 8.499, 4.844], [3.872, 7.935, 0.842], [3.646, 2.415, 8.991], [2.951, 4.756, 1.834], [4.449, 10.24, 10.064], [9.38, 8.576, 7.006], [1.002, 5.932, 10.079], [0.878, 8.476, 8.755], [1.349, 10.333, 5.671], [6.591, 7.71, 9.918], [0.182, 3.276, 1.608], [1.892, 2.162, 3.467], [8.669, 9.432, 2.416], [9.648, 0.625, 6.375], [3.671, 1.456, 1.141], [6.193, 7.781, 2.256], [10.269, 10.64, 9.18], [2.222, 4.871, 7.477], [10.612, 8.349, 4.401], [4.862, 3.773, 6.784], [3.242, 6.887, 9.414], [8.439, 6.553, 1.472], [0.306, 0.236, 2.882], [7.077, 1.973, 5.211], [9.012, 6.079, 9.184], [4.955, 8.891, 7.554], [5.191, 10.334, 2.663], [3.973, 0.785, 5.126], [2.766, 9.832, 2.956], [1.349, 2.133, 10.053], [0.003, 3.342, 4.473], [7.001, 10.173, 0.283], [9.624, 5.435, 4.736], [7.251, 6.836, 7.111], [4.641, 6.045, 3.551], [4.484, 2.959, 3.618], [7.544, 7.433, 4.6], [0.064, 6.346, 6.879], [9.102, 1.572, 3.99], [0.03, 3.993, 8.394], [6.954, 9.935, 5.402], [7.572, 9.906, 8.269], [5.961, 4.565, 1.695], [0.536, 5.75, 1.955], [9.006, 3.776, 6.563]], "Sn": [[1.81, 3.09, 8.34], [0.948, 8.938, 2.87], [8.211, 7.836, 8.575], [9.416, 7.244, 5.447], [3.28, 6.572, 5.061], [8.386, 0.399, 9.729], [0.292, 9.977, 7.366], [9.859, 5.624, 0.429], [7.632, 0.646, 6.745], [5.527, 0.677, 0.901], [8.709, 4.037, 8.519], [2.769, 0.703, 9.942], [0.253, 1.414, 1.163], [1.625, 6.689, 8.163], [7.433, 3.209, 1.255], [4.699, 8.265, 9.519], [3.487, 1.044, 3.161], [6.102, 8.111, 5.944], [7.688, 8.37, 1.092], [5.141, 2.361, 5.451], [5.57, 2.769, 8.522]]}}, "structure_relaxed_by_dft": {"cubic_cell_side_angstrom": 10.614, "positions_angstrom": {"Al": [[4.411, 4.513, 2.634], [6.102, 5.135, 6.589], [0.297, 9.223, 10.262]], "Hf": [[0.422, 4.395, 6.172], [2.27, 6.594, 0.9], [8.476, 3.479, 4.577], [4.354, 8.395, 2.771], [0.262, 1.233, 4.796], [1.124, 4.368, 3.019]], "In": [[3.333, 9.777, 6.418], [6.975, 5.929, 3.116], [7.637, 0.089, 3.441]], "O": [[1.982, 5.063, 4.782], [9.165, 8.663, 10.239], [6.778, 4.631, 5.006], [1.301, 2.456, 6.468], [2.407, 7.683, 6.537], [6.673, 1.646, 2.271], [7.972, 1.955, 8.371], [2.269, 0.053, 8.105], [8.508, 3.966, 10.473], [6.668, 4.402, 8.201], [9.044, 1.433, 0.728], [4.902, 6.362, 6.23], [8.232, 4.146, 2.716], [6.197, 2.199, 10.33], [1.28, 10.537, 0.501], [0.915, 8.189, 0.995], [5.602, 1.172, 7.194], [2.475, 7.4, 3.123], [4.398, 8.512, 4.864], [3.919, 7.875, 0.868], [3.661, 2.392, 8.961], [2.852, 4.812, 1.867], [4.443, 10.171, 10.054], [9.377, 8.505, 6.99], [1.006, 5.851, 10.075], [0.898, 8.45, 8.764], [1.368, 10.273, 5.674], [6.609, 7.67, 9.908], [0.019, 3.599, 1.459], [1.738, 2.244, 2.886], [8.74, 9.318, 2.445], [9.612, 0.58, 6.345], [3.736, 1.48, 1.092], [6.225, 7.803, 2.292], [10.28, 0.031, 9.125], [2.206, 4.827, 7.48], [0.026, 8.305, 4.462], [4.827, 3.735, 6.739], [3.217, 6.866, 9.417], [8.41, 6.445, 1.439], [0.3, 0.223, 2.971], [7.036, 1.986, 5.217], [9.038, 6.028, 9.171], [4.957, 8.844, 7.558], [5.179, 10.317, 2.681], [3.814, 0.854, 5.061], [2.759, 9.834, 2.901], [1.422, 2.234, 10.135], [0.041, 3.244, 4.451], [7.07, 10.135, 0.333], [9.746, 5.37, 4.605], [7.221, 6.79, 7.131], [4.631, 6.049, 3.539], [4.361, 2.978, 3.595], [7.557, 7.353, 4.62], [0.052, 6.267, 6.865], [9.034, 1.548, 3.98], [0.005, 3.868, 8.358], [6.938, 9.882, 5.372], [7.6, 9.882, 8.276], [5.854, 4.542, 1.656], [0.513, 5.962, 2.01], [8.983, 3.822, 6.508]], "Sn": [[1.817, 3.047, 8.341], [0.933, 8.915, 2.888], [8.235, 7.789, 8.577], [9.425, 7.157, 5.422], [3.251, 6.595, 5.047], [8.42, 0.446, 9.73], [0.308, 9.892, 7.351], [9.856, 5.41, 0.485], [7.585, 0.613, 6.731], [5.543, 0.615, 0.893], [8.66, 4.056, 8.463], [2.774, 0.715, 9.959], [0.356, 1.618, 1.294], [1.602, 6.645, 8.167], [7.321, 3.201, 1.234], [4.716, 8.21, 9.511], [3.401, 1.104, 3.069], [6.104, 8.069, 5.95], [7.743, 8.293, 1.094], [5.092, 2.342, 5.394], [5.569, 2.711, 8.466]]}}, "run_times": ["melt and quench on the learned potential PET-MAD-S 1.6 (with VASP's single points, to correct its pressure), 6 runs (96 to 102 atoms): 2,020 to 4,336 s each on 16 vCPUs (AMD EPYC, Intel Xeon).", "r²SCAN+rVV10 relaxation in VASP, 6 runs (96 to 102 atoms): 1,285 to 3,394 s each on 16 vCPUs (AMD EPYC, Intel Xeon).", "r²SCAN response to a field in VASP, 4 runs (99 to 102 atoms): 2,294 to 3,506 s each on 16 vCPUs (AMD EPYC).", "r²SCAN+rVV10 force constants in VASP, 4 runs (99 to 102 atoms): 642 to 1,470 s each on 16 vCPUs (AMD EPYC, Intel Xeon).", "r²SCAN+rVV10 elastic constants in VASP, 6 runs (96 to 102 atoms): 1,382 to 2,385 s each on 16 vCPUs (AMD EPYC).", "HSE06 levels in VASP, 4 runs (99 to 102 atoms): 225 to 345 s each on 16 vCPUs (AMD EPYC, Intel Xeon).", "r²SCAN optical spectrum in VASP, 4 runs (99 to 102 atoms): 1,807 to 2,549 s each on 16 vCPUs (AMD EPYC)."]}